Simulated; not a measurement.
{"formula": "Zr3TiRu4", "space_group": "Pmmm", "property": "orbital make-up of the electronic states", "method": {"name": "r²SCAN, with Löwdin's projections of the states", "program": "our DFT code", "known_error": "In our tests on 61 crystals, our DFT code and VASP agreed within 0.05 eV on a centre and 1 point on a share nine times in ten, but another choice of orbitals often changes a share by 10 to 60% of itself, and typically moves a centre by 0.1 eV, or by 0.3 for an early metal's d and 0.7 for a metal's p."}, "notes": ["Our DFT code projects the states on free atoms' orbitals, made orthogonal by Löwdin's method, and our own script averages over energy, so counts and shares are approximate.", "A shell's centre is the mean energy of the middle 80% of its filled states, over all its element's atoms, and its marks are the means around their 10% and 90% points. Its count includes its share of the bonds, so a formally empty shell has one too.", "Energies are from the Fermi level, and states are counted down to −12 eV, or −17 for Zr 4d and Ti 3d. A shell may have gaps between its marks, so its centre is a mean and needn't be a level. Weight in a distant band can pull a mark far out, and the centre too.", "Densities of states are of both spins, and are converged to about 5%, except beside narrow peaks and in dips. Those at the Fermi level are averaged over about 0.1 eV, so beside a steep edge they take in its tail.", "The rest of the states lies in shells that aren't named, such as most elements' outer s, or in no orbital, as between the atoms. Most metals' empty p shells aren't projected on, so their neighbours' counts and shares take in part of that weight."], "structure": {"cell": {"a": 3.218, "b": 4.548, "c": 9.087}, "sites": [["Zr", "1a", 0, 0, 0], ["Zr", "2r", 0, 0.5, 0.2563], ["Ti", "1c", 0, 0, 0.5], ["Ru", "1f", 0.5, 0.5, 0], ["Ru", "1h", 0.5, 0.5, 0.5], ["Ru", "2s", 0.5, 0, 0.2595]], "relaxed_in": "r²SCAN", "starting_structure": "a calculated one from the Alexandria database"}, "values": {"filled_shells": {"Zr 4d": {"electrons_per_atom": 2.9, "centre_eV": -3.03, "lower_mark_eV": -4.6, "upper_mark_eV": -1.1}, "Ti 3d": {"electrons_per_atom": 2.7, "centre_eV": -2.56, "lower_mark_eV": -4.2, "upper_mark_eV": -0.9}, "Ru 4d": {"electrons_per_atom": 7.4, "centre_eV": -2.85, "lower_mark_eV": -4.3, "upper_mark_eV": -1.5}}, "states_at_the_fermi_level_per_eV_per_atom": 0.25, "mean_states_per_eV_per_atom_in_ranges_from_the_fermi_level": {"−1.5 to 0 eV": 0.49, "−0.3 to 0 eV": 0.26, "0 to 0.3 eV": 0.26, "0 to 1.5 eV": 1.12}, "shares_at_the_fermi_level_percent": {"Zr 4d": 33, "Ru 4d": 32, "Ti 3d": 17, "the rest": 18}, "states_at_the_fermi_level_per_eV_per_atom_of_its_element": {"Zr 4d": 0.22, "Ti 3d": 0.34, "Ru 4d": 0.16}}, "ground_state": {"method": "r²SCAN", "program": "our DFT code", "energy_above_hull_meV_per_atom": 32, "magnetic_order": "none"}, "notes_on_the_results": {"notes": ["Within 1.5 eV of the Fermi level the density of states, per eV and atom and averaged over about 0.1 eV, is highest (1.78) at +1.00 eV. Within 1.5 eV of the Fermi level it is lowest (0.25) at +0.10 eV."]}, "run_times": {"this_property": ["Our DFT code, r²SCAN single point with density of states (8 atoms, 352 k-points, 2,400-point k-mesh for the density of states): 23 s on 16 vCPUs (AMD EPYC)."]}}